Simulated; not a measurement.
{"formula": "Zr2SnGeTe2", "space_group": "P-4m2", "property": "orbital make-up of the electronic states", "method": {"name": "r²SCAN, with Löwdin's projections of the states", "program": "our DFT code", "known_error": "In our tests on 61 crystals, our DFT code and VASP agreed within 0.05 eV on a centre and 1 point on a share nine times in ten, but another choice of orbitals often changes a share by 10 to 60% of itself, and typically moves a centre by 0.1 eV, or by 0.3 for an early metal's d and 0.7 for a metal's p."}, "notes": ["Our DFT code projects the states on free atoms' orbitals, made orthogonal by Löwdin's method, and our own script averages over energy, so counts and shares are approximate.", "A shell's centre is the mean energy of the middle 80% of its filled states, over all its element's atoms, and its marks are the means around their 10% and 90% points. Its count includes its share of the bonds, so a formally empty shell has one too.", "Energies are from the Fermi level, and states are counted down to −17 eV. A shell may have gaps between its marks, so its centre is a mean and needn't be a level. Weight in a distant band can pull a mark far out, and the centre too.", "Densities of states are of both spins, and are converged to about 5%, except beside narrow peaks and in dips. Those at the Fermi level are averaged over about 0.1 eV, so beside a steep edge they take in its tail.", "The rest of the states lies in shells that aren't named, such as most elements' outer s, or in no orbital, as between the atoms. Most metals' empty p shells aren't projected on, so their neighbours' counts and shares take in part of that weight.", "These states are calculated without spin–orbit coupling, which would split Sn 5p and Te 5p."], "values": {"filled_shells": {"Zr 4d": {"electrons_per_atom": 3.1, "centre_eV": -2.88, "lower_mark_eV": null, "upper_mark_eV": -1.0}, "Sn 5s": {"electrons_per_atom": 1.3, "centre_eV": -7.91, "lower_mark_eV": -11.0, "upper_mark_eV": -3.7}, "Sn 5p": {"electrons_per_atom": 2.6, "centre_eV": null, "lower_mark_eV": null, "upper_mark_eV": -1.3}, "Ge 4s": {"electrons_per_atom": 1.4, "centre_eV": -8.86, "lower_mark_eV": -11.1, "upper_mark_eV": -4.2}, "Ge 4p": {"electrons_per_atom": 2.9, "centre_eV": -3.39, "lower_mark_eV": null, "upper_mark_eV": -1.3}, "Te 5s": {"electrons_per_atom": 1.7, "centre_eV": -12.2, "lower_mark_eV": -13.2, "upper_mark_eV": -9.6}, "Te 5p": {"electrons_per_atom": 4.3, "centre_eV": -3.91, "lower_mark_eV": -5.8, "upper_mark_eV": -1.8}}, "states_at_the_fermi_level_per_eV_per_atom": 0.16, "mean_states_per_eV_per_atom_in_ranges_from_the_fermi_level": {"−1.5 to 0 eV": 0.29, "−0.3 to 0 eV": 0.14, "0 to 0.3 eV": 0.32, "0 to 1.5 eV": 0.58}, "shares_at_the_fermi_level_percent": {"Zr 4d": 69, "Te 5p": 9, "Sn 5p": 7, "Ge 4p": 6, "Ge 4s": 2, "Sn 5s": 2, "Te 5s": 1, "the rest": 5}, "states_at_the_fermi_level_per_eV_per_atom_of_its_element": {"Zr 4d": 0.33, "Sn 5s": 0.014, "Sn 5p": 0.07, "Ge 4s": 0.019, "Ge 4p": 0.057, "Te 5s": 0.003, "Te 5p": 0.041}}, "structure": {"cell": {"a": 3.987, "c": 8.74}, "sites": [["Zr", "2g", 0, 0.5, 0.2561], ["Sn", "1a", 0, 0, 0], ["Ge", "1b", 0.5, 0.5, 0], ["Te", "2g", 0, 0.5, 0.621]], "relaxed_in": "r²SCAN", "starting_structure": "a calculated one from the Open Quantum Materials Database"}, "ground_state": {"method": "r²SCAN", "program": "our DFT code", "energy_above_hull_meV_per_atom": 11, "magnetic_order": "none"}, "notes_on_the_results": {"notes": ["Part of Sn 5p lies far down, among the s bands, which pull its lower mark down to −9.2 eV, and can pull its centre too, which comes out at −3.61 eV, so neither is given as a value.", "Part of Zr 4d lies far down, among the s bands, which pull its lower mark down to −7.5 eV, so that isn't given as a value.", "Part of Ge 4p lies far down, among the s bands, which pull its lower mark down to −7.9 eV, so that isn't given as a value.", "Within 1.5 eV of the Fermi level the density of states, per eV and atom and averaged over about 0.1 eV, is highest (1.28) at the upper end of that range. Within 1.5 eV of the Fermi level it is lowest (0.080) at −0.05 eV."]}, "run_times": {"this_property": ["Our DFT code, r²SCAN single point with density of states (6 atoms, 324 k-points, 2,312-point k-mesh for the density of states): 72 s on 4 vCPUs (AMD EPYC)."]}}